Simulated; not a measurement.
{"material": "amorphous SiO₂/largely crystalline HfO₂ with an oxide layer of 75% Gd and 25% Dy", "family": "dipole layers between amorphous silica and largely crystalline hafnia", "design": {"dopant": "Dy", "codopant": "Gd", "share": 75}, "added_cations_1e14_per_cm2": {"Dy": 1.81, "Gd": 5.44}, "method": "Learned potentials made this structure. NEP89 quenched the two films, and PET-MAD relaxed them, and then, with every mass set to 25 u, melted the middle of the stack at 5000 K, held it at 3200 K for 4.5 ps, cooled it to 1400 K in 9 ps and then to 100 K, and relaxed it. r²SCAN in VASP at 420 eV (PAW, Γ point, dipole correction) then relaxed it for up to 12 steps, towards 0.12 eV/Å. Atoms tagged 0 stayed where the potentials put them, and those tagged 2 moved as one body. A threshold shift is the vacuum step of a blank, which is the same stack with a layer of HfO₂, less this stack's. The learned potential is poor for open 4f shells, so it melted Y in place of Dy, and only the DFT relaxation tells the two apart. There Dy is trivalent, with its 4f electrons held in the core, so their levels are left out of the gap. The learned potential is poor for open 4f shells, so it melted Y in place of Gd, and only the DFT relaxation tells the two apart. There Gd is trivalent, with its 4f electrons held in the core, so their levels are left out of the gap. Our DFT code has no PAW file of Eu, Gd or Yb with 4f in the core, so VASP calculated these cells. The undoped ones are our DFT code's.", "check_against_measurements": "This method missed its check: for six elements, differences between mean shifts were 0.32 V off, where 0.25 was allowed and predicting no change gives 0.44. That supports a large change's direction, and not its size. The other quantities are unchecked. Measured with Dy alone, in other stacks: about −0.25 V from a 1 nm cap, of which an unknown share reached the interface (Van Elshocht et al., Journal of Vacuum Science and Technology B 27, 209, 2009). Measured with Gd alone, in other stacks: about −0.35 V from a cap of unknown dose, though +0.11 V without the gate's silicon overlayer (Caraveo-Frescas et al., Applied Physics Letters, 2012).", "limits": "There is no silicon channel, gate metal or fixed charge, and the layer was put at the interface by hand. The potentials have no explicit long-range electrostatics. PET-MAD's energies favour large dipoles more than r²SCAN's do, so it probably exaggerates differences between layers. The slab's free faces can set its gap. The melt's height is fixed by an assumed volume for each oxide, which the added thickness mostly repeats.", "note": "This is one small glass. Its step scatters from glass to glass by 0.6 to 1.2 V, depending on the layer, so only the mean of many is a prediction. A state's shares are of its weight inside VASP's PAW spheres, and another division would give other shares.", "caution": "Some of these results are doubtful; see the notes after them.", "zero_of_the_shifts": "The blank only adds HfO₂ to HfO₂, which should shift nothing, yet its vacuum step lies 0.26 ± 0.05 V from that of the stack with no layer, for an unknown cause. So the zero of these shifts is unsure by about that much, and those from the blank were mostly more negative than the measured ones.", "threshold_shift_of_all_cells_V": {"mean": -0.475, "standard_error": 0.069, "cells": 128, "mean_from_the_stack_with_no_layer": -0.21}, "r2SCAN": {"vacuum_step_hafnia_less_silica_eV": -0.374, "slab_gap_eV": 3.255, "highest_filled_state_shares": {"O": 0.93, "Si": 0.0, "Hf": 0.07, "Dy": 0.0, "Gd": 0.0}, "lowest_empty_state_shares": {"O": 0.56, "Si": 0.25, "Hf": 0.0, "Dy": 0.01, "Gd": 0.19}, "threshold_shift_V": -1.549, "largest_force_left_eV_per_angstrom": 0.192, "dopants": {"Dy": {"effective_coordination_number": 5.0, "oxygen_bond_angstrom": 2.242, "share_of_its_oxygens_on_Si": 0.7, "share_of_its_oxygens_on_Hf": 0.2}, "Gd": {"effective_coordination_number": 5.08, "oxygen_bond_angstrom": 2.274, "share_of_its_oxygens_on_Si": 0.64, "share_of_its_oxygens_on_Hf": 0.43}}, "Si_O_Si_bridges": 39, "oxygens_on_one_Si": 17, "O_O_bonds": 0}, "structure_from_the_learned_potentials": {"cell_angstrom": [10.5, 10.5, 29.0], "elements": "O O O O O Si O Si O O O O Si O Si O Si O Si O O O O Si O Si Si Si O Si O O O Si O Si Si O Si Si O O Si O O Si O Si O O O O O O O Si Si O O O O Si O O O O O O Si O O Si O O O O Hf O Hf Hf Hf Hf O O O O O O O Hf O O O O O O Hf O Hf Hf O O O O O O Hf O O O O Hf O Hf O O O Hf O Hf O O O O Hf O O O O O Hf Hf Hf O O Hf Hf O O Hf O Hf Hf Hf Dy O O Gd O Gd Gd O Gd O O O O O Gd O Gd Dy O O", "tags": "11101000101010011001111111101001000111111101001000110011101000000100001011211122222121222121112122121111212211212121222222112212221211111211211211111111111111111111", "positions_angstrom": [[3.325, 2.232, 9.626], [2.404, 7.893, 9.873], [8.099, 3.571, 13.766], [7.817, 4.798, 7.872], [9.804, 4.947, 9.645], [1.522, 1.25, 6.121], [5.402, 3.393, 7.615], [4.64, 0.647, 6.252], [6.406, 9.998, 12.53], [2.52, 8.545, 5.301], [4.328, 4.815, 9.608], [1.077, 5.396, 6.602], [4.129, 0.847, 9.231], [9.558, 6.74, 7.833], [8.636, 4.002, 6.716], [9.226, 0.984, 8.815], [4.194, 7.235, 13.391], [3.071, 0.876, 6.007], [10.462, 2.067, 8.474], [3.189, 6.749, 12.08], [5.741, 7.133, 12.939], [1.758, 4.308, 10.956], [0.311, 1.223, 14.485], [0.65, 8.298, 13.887], [9.358, 0.601, 11.486], [1.956, 7.551, 11.358], [6.298, 0.439, 13.89], [1.106, 8.886, 6.018], [10.075, 4.557, 12.301], [4.436, 5.568, 5.62], [0.708, 10.421, 5.558], [0.615, 2.435, 9.876], [4.964, 9.688, 5.618], [10.241, 6.297, 6.414], [1.336, 2.779, 5.515], [5.959, 9.725, 10.932], [6.484, 3.676, 13.573], [7.395, 9.922, 10.05], [2.085, 2.709, 10.581], [8.661, 0.332, 10.136], [8.592, 6.141, 14.001], [7.628, 6.478, 9.845], [2.011, 4.146, 6.148], [1.171, 9.27, 15.12], [1.316, 8.785, 7.645], [4.153, 4.334, 8.1], [2.123, 1.908, 11.957], [5.995, 3.208, 6.091], [0.04, 7.7, 5.636], [4.352, 5.691, 7.241], [2.524, 3.456, 14.849], [1.38, 8.768, 12.352], [7.597, 3.036, 5.985], [9.241, 5.176, 5.746], [2.949, 10.243, 9.164], [0.246, 5.059, 10.92], [9.248, 4.708, 13.746], [9.753, 3.099, 7.457], [10.478, 4.271, 14.732], [5.626, 4.54, 5.226], [3.855, 8.33, 7.54], [4.02, 8.399, 5.91], [4.667, 7.1, 5.174], [5.421, 1.825, 5.486], [1.115, 1.322, 7.666], [5.121, 0.545, 10.474], [2.792, 3.655, 7.501], [5.012, 0.698, 7.836], [2.661, 8.774, 8.562], [3.067, 4.83, 5.106], [6.026, 4.404, 12.25], [8.626, 5.834, 8.802], [4.089, 5.192, 17.92], [0.461, 6.418, 18.057], [2.337, 1.876, 23.893], [9.408, 5.473, 20.212], [4.183, 9.244, 19.755], [7.562, 0.463, 18.309], [7.587, 8.273, 23.466], [2.335, 5.687, 22.371], [0.587, 8.274, 23.468], [0.587, 3.023, 23.468], [7.587, 6.8, 22.078], [5.735, 4.129, 14.975], [0.586, 9.525, 21.884], [9.168, 0.325, 20.27], [0.587, 1.552, 22.078], [5.838, 7.128, 23.892], [0.587, 4.275, 21.885], [9.135, 7.165, 17.819], [9.335, 9.567, 23.839], [0.954, 6.786, 14.109], [2.3, 5.066, 19.929], [6.018, 8.689, 18.8], [9.336, 1.876, 23.892], [2.496, 1.36, 16.416], [4.087, 8.273, 23.469], [7.586, 1.551, 22.078], [2.183, 1.045, 18.48], [5.836, 5.687, 22.37], [9.556, 1.723, 16.575], [0.475, 0.014, 17.703], [6.138, 3.281, 19.38], [6.245, 7.864, 15.679], [2.336, 7.127, 23.894], [8.962, 3.279, 19.055], [5.836, 0.438, 22.368], [9.336, 7.126, 23.893], [5.761, 0.248, 20.291], [3.0, 7.728, 19.523], [4.085, 4.273, 21.887], [9.496, 1.397, 18.628], [7.586, 9.524, 21.882], [2.468, 6.49, 18.169], [4.085, 9.523, 21.885], [5.012, 0.126, 14.871], [2.334, 9.568, 23.842], [2.336, 0.438, 22.369], [0.587, 6.801, 22.079], [9.337, 0.438, 22.367], [5.836, 1.877, 23.893], [5.836, 4.319, 23.844], [6.029, 2.019, 13.568], [5.792, 5.594, 20.261], [7.586, 3.023, 23.468], [4.087, 1.551, 22.079], [7.681, 5.801, 17.904], [4.086, 6.8, 22.082], [7.584, 4.274, 21.885], [2.334, 4.318, 23.845], [7.596, 4.746, 19.629], [9.337, 5.687, 22.369], [7.588, 9.544, 19.838], [4.07, 10.34, 17.985], [0.775, 2.168, 19.435], [0.857, 2.812, 15.843], [4.272, 4.309, 19.723], [9.336, 4.316, 23.842], [2.631, 0.078, 20.145], [5.533, 1.55, 18.705], [5.837, 9.569, 23.841], [0.406, 4.213, 19.456], [9.94, 10.37, 15.802], [4.087, 3.022, 23.469], [5.695, 6.064, 10.783], [8.821, 8.109, 19.418], [3.828, 6.0, 14.391], [1.992, 5.022, 13.547], [1.005, 3.854, 17.536], [4.359, 2.329, 15.363], [3.234, 9.456, 15.813], [5.779, 1.669, 16.818], [0.684, 0.491, 12.59], [9.695, 9.019, 13.747], [7.586, 10.448, 14.778], [3.634, 8.622, 13.893], [0.674, 6.59, 11.223], [3.706, 2.46, 18.973], [6.499, 9.77, 16.711], [3.37, 7.494, 16.726], [7.564, 7.993, 13.95], [5.195, 6.038, 16.157], [5.34, 8.338, 10.595], [8.828, 8.75, 16.553]]}, "structure_after_r2SCAN": {"cell_angstrom": [10.5, 10.5, 29.0], "elements": "O O O O O Si O Si O O O O Si O Si O Si O Si O O O O Si O Si Si Si O Si O O O Si O Si Si O Si Si O O Si O O Si O Si O O O O O O O Si Si O O O O Si O O O O O O Si O O Si O O O O Hf O Hf Hf Hf Hf O O O O O O O Hf O O O O O O Hf O Hf Hf O O O O O O Hf O O O O Hf O Hf O O O Hf O Hf O O O O Hf O O O O O Hf Hf Hf O O Hf Hf O O Hf O Hf Hf Hf Dy O O Gd O Gd Gd O Gd O O O O O Gd O Gd Dy O O", "tags": "11101000101010011001111111101001000111111101001000110011101000000100001011211122222121222121112122121111212211212121222222112212221211111211211211111111111111111111", "positions_angstrom": [[3.36, 2.194, 9.647], [2.498, 7.846, 9.839], [8.296, 3.312, 13.61], [7.817, 4.798, 7.872], [9.78, 4.918, 9.635], [1.522, 1.25, 6.121], [5.402, 3.393, 7.615], [4.64, 0.647, 6.252], [6.453, 9.772, 12.396], [2.52, 8.545, 5.301], [4.321, 4.757, 9.614], [1.077, 5.396, 6.602], [4.136, 0.807, 9.235], [9.558, 6.74, 7.833], [8.636, 4.002, 6.716], [9.211, 1.017, 8.819], [4.346, 6.948, 13.287], [3.071, 0.876, 6.007], [10.462, 2.067, 8.474], [3.338, 6.541, 11.95], [5.896, 6.906, 12.819], [1.794, 4.355, 10.741], [0.673, 0.877, 14.489], [0.894, 8.027, 13.832], [9.492, 0.304, 11.402], [2.097, 7.407, 11.314], [6.397, 0.169, 13.77], [1.106, 8.886, 6.018], [10.229, 4.494, 12.266], [4.436, 5.568, 5.62], [0.708, 10.421, 5.558], [0.643, 2.356, 9.89], [4.964, 9.688, 5.618], [10.241, 6.297, 6.414], [1.336, 2.779, 5.515], [5.983, 9.566, 10.821], [6.67, 3.406, 13.454], [7.39, 9.896, 9.942], [2.111, 2.747, 10.539], [8.69, 0.24, 10.088], [8.81, 5.848, 14.17], [7.665, 6.484, 9.864], [2.011, 4.146, 6.148], [1.413, 8.828, 15.174], [1.316, 8.785, 7.645], [4.153, 4.334, 8.1], [2.133, 2.141, 12.029], [5.995, 3.208, 6.091], [0.04, 7.7, 5.636], [4.352, 5.691, 7.241], [2.744, 3.216, 14.927], [1.62, 8.628, 12.347], [7.597, 3.036, 5.985], [9.241, 5.176, 5.746], [2.91, 10.252, 9.152], [0.286, 5.068, 10.863], [9.448, 4.445, 13.748], [9.753, 3.099, 7.457], [10.684, 3.876, 14.653], [5.626, 4.54, 5.226], [3.855, 8.33, 7.54], [4.02, 8.399, 5.91], [4.667, 7.1, 5.174], [5.421, 1.825, 5.486], [1.115, 1.322, 7.666], [5.096, 0.396, 10.462], [2.792, 3.655, 7.501], [5.012, 0.698, 7.836], [2.661, 8.774, 8.562], [3.067, 4.83, 5.106], [6.205, 4.176, 12.147], [8.626, 5.834, 8.802], [4.352, 4.728, 17.8], [0.767, 6.394, 17.662], [2.677, 1.372, 23.799], [9.765, 5.011, 20.132], [4.497, 8.77, 19.685], [7.876, 0.051, 18.279], [7.927, 7.77, 23.372], [2.675, 5.184, 22.277], [0.926, 7.771, 23.375], [0.927, 2.519, 23.374], [7.927, 6.297, 21.984], [5.965, 3.846, 14.876], [0.926, 9.021, 21.79], [9.512, -0.195, 20.195], [0.927, 1.048, 21.984], [6.178, 6.625, 23.798], [0.927, 3.771, 21.792], [9.378, 6.808, 17.56], [9.674, 9.064, 23.745], [1.159, 6.49, 13.873], [2.597, 4.652, 19.869], [6.304, 8.247, 18.741], [9.675, 1.372, 23.798], [2.708, 1.096, 16.46], [4.427, 7.77, 23.375], [7.925, 1.047, 21.984], [2.513, 0.6, 18.47], [6.176, 5.183, 22.276], [9.904, 1.355, 16.579], [0.788, -0.415, 17.661], [6.452, 2.872, 19.297], [6.406, 7.543, 15.577], [2.676, 6.623, 23.8], [9.278, 2.785, 19.107], [6.175, -0.066, 22.274], [9.676, 6.623, 23.8], [6.089, -0.212, 20.214], [3.323, 7.274, 19.364], [4.424, 3.769, 21.793], [9.793, 0.937, 18.608], [7.926, 9.02, 21.788], [2.678, 6.024, 18.056], [4.424, 9.02, 21.791], [5.119, -0.105, 14.765], [2.674, 9.065, 23.748], [2.676, -0.066, 22.275], [0.927, 6.298, 21.985], [9.676, -0.065, 22.273], [6.176, 1.374, 23.799], [6.176, 3.815, 23.75], [6.208, 1.764, 13.466], [6.13, 5.147, 20.17], [7.926, 2.519, 23.375], [4.426, 1.047, 21.985], [8.063, 5.315, 17.798], [4.426, 6.296, 21.988], [7.924, 3.77, 21.791], [2.673, 3.814, 23.751], [7.934, 4.319, 19.52], [9.676, 5.184, 22.275], [7.904, 9.076, 19.756], [4.362, 9.924, 17.936], [1.097, 1.699, 19.364], [1.122, 2.533, 15.903], [4.59, 3.91, 19.618], [9.676, 3.813, 23.748], [2.962, -0.389, 20.102], [5.842, 1.139, 18.704], [6.177, 9.065, 23.747], [0.712, 3.681, 19.549], [10.305, 10.003, 15.802], [4.426, 2.519, 23.376], [5.772, 5.921, 10.758], [9.082, 7.652, 19.214], [4.025, 5.665, 14.229], [2.172, 4.616, 13.427], [1.242, 3.656, 17.571], [4.608, 2.058, 15.424], [3.491, 9.061, 15.817], [6.071, 1.265, 16.812], [0.878, 0.375, 12.495], [9.953, 8.774, 13.74], [7.675, 10.11, 14.607], [3.807, 8.322, 13.833], [0.707, 6.606, 11.093], [4.017, 2.034, 18.949], [6.757, 9.457, 16.63], [3.619, 7.026, 16.626], [7.781, 7.738, 13.887], [5.38, 5.7, 16.045], [5.369, 8.181, 10.459], [8.998, 8.481, 16.398]]}, "notes_on_the_results": {"known_limit": "Where our DFT code holds a lanthanide's 4f shell in the core, it uses pslibrary's PAW files with an added f projector. That projector was set by agreement with VASP, so a repeat in VASP isn't wholly independent. "}, "run_times": ["melt and quench of 2 cells with the learned potential PET-MAD, 64 runs (164 atoms): 1,963 to 4,196 s each on 4 vCPUs (AMD EPYC, Intel Xeon).", "r²SCAN relaxation in VASP, 128 runs (164 atoms): 984 to 3,728 s each on 16 vCPUs (AMD EPYC, Intel Xeon).", "HSE06 single point in VASP, 4 runs (164 atoms): 1,331 to 1,927 s each on 16 vCPUs (AMD EPYC, Intel Xeon)."]}